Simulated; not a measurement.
{"formula": "CaNiSn", "space_group": "C2/m", "property": "plasma frequency and Fermi velocity", "method": {"name": "r²SCAN", "program": "The DFT code and BoltzTraP2 26.3.1", "known_error": "In our tests on 28 metals, its plasma frequencies missed the measured ones by 13% in the median and were mostly too high, most of all in the magnets Fe and FeSn, at 1.7 and 2.6 times the measured."}, "notes": ["BoltzTraP2 interpolated the bands from 1313 irreducible k-points. The sums over the Fermi surface are at 300 K, without spin–orbit coupling. The plasma frequency is Drude's, unscreened. All electrons are taken to have one mean free path λ, which isn't calculated. Correlations that make electrons heavier are left out."], "caution": "The crystal's structure or ground state is in some doubt; see the notes after the results.", "values": {"plasma_frequency_eV": 3.59, "rms_fermi_velocity_1e5_m_per_s": 4.37, "resistivity_times_mean_free_path_1e-16_ohm_m2": 18.6, "lowest_plasma_frequency_eV": 2.74, "highest_plasma_frequency_eV": 4.02, "resistivity_times_mean_free_path_along_best_axis_1e-16_ohm_m2": 14.4, "resistivity_times_mean_free_path_along_worst_axis_1e-16_ohm_m2": 27.7}, "structure": {"cell": {"a": 11.779, "b": 4.357, "c": 5.293, "beta": 101.58}, "sites": [["Ca", "4i", 0.1193, 0, 0.3195], ["Ni", "4i", 0.2055, 0, 0.8786], ["Sn", "4i", 0.4, 0, 0.1907]], "relaxed_in": "r²SCAN", "starting_structure": "a calculated one from the Alexandria database"}, "ground_state": {"method": "r²SCAN", "program": "dft", "energy_above_hull_meV_per_atom": 14, "magnetic_order": "none"}, "notes_on_the_results": {"notes": ["The plasma frequency is 4.02 eV along b, 3.86 along a and 2.74 normal to the ab plane, with a root mean square of 3.59. On their own k-mesh, these sums have 0.57 states per eV and atom at the Fermi level.", "The resistivity times λ is 14.4 × 10⁻¹⁶ Ω m² along b, 18.0 at 5° from a and 27.7 at 5° from the normal to the ab plane, with a harmonic mean of 18.6.", "The remaining notes are on the crystal's structure and ground state.", "Another structure of this formula, one built by analogy with a form of CaPdSn, in space group Pnma, lies 10 meV per atom below the crystal."]}, "run_times": {"this_property": ["r²SCAN single point with band energies, 5 runs (6 atoms, 360 k-points): from 9 s (bands at 320 k-points) to 18 s (bands at 1,313 k-points) on 16 vCPUs (Intel Xeon), summing to 63 s.", "BoltzTraP2, band interpolation and Boltzmann transport, 3 runs (6 atoms, 4 bands): from 4 s (186 irreducible k-points) to 14 s (1,313 irreducible k-points) on 4 vCPUs (Intel Xeon), summing to 26 s.", "Together these used 19 vCPU-minutes."]}}